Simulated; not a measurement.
{"material": "Fm-3m VN(100) on Pm-3m AuZn(100)", "family": "joints between two conductors", "design": {"substrate": "AuZn", "film": "VN", "fit": 1}, "method": "One abrupt interface between two stoichiometric slabs in vacuum, at 0 K, with the film strained to the substrate. Indices are on the axes of each space group's standard setting. Each crystal was relaxed beforehand in r²SCAN+rVV10 in VASP. The learned potential PET-MAD ranked its faces and endings, and with D3 chose the arrangement, and but for magnetic metals and some other magnets set the film's thinning and inner displacements and each slab's far face, which DFT holds as they are. r²SCAN+rVV10 in our DFT code (PAW, 480 eV, dipole correction) relaxed up to 6 Å on each side of the interface, and the same atoms of each slab alone, for up to three pairs of endings. The values are those of the pair with the highest work of separation less the cost of its two cuts, which is the potential's less what the bare slabs gain in DFT.", "check_against_measurements": {"summary": "The works were compared with published values for 30 pairs. The 6 pairs of solid elements, whose values rest on estimated surface energies, were 0.27 J/m² off (root mean square), but the 24 of a metal on a carbide, nitride or boride, mostly measured as liquid drops and then raised by 28% (the median by which the solid metals' calculated surface energies exceed their liquids' measured surface tensions), were 1.3 J/m² too high on average, and their differences hardly beat predicting none (1.15 against 1.26 J/m²). The work functions of 41 faces, nearly all of elements, were 0.31 eV off, and 0.11 eV too low on average. Works between other compounds, and the distance, are unchecked. About a fifth of the library was added after this comparison: most of its magnets, ordered alloys and semimetals, every crystal of over 24 atoms, and those with Pr, Nd or a noble gas.", "properties": {"work of separation": {"bar": "missed, with an error in a change of 1.18 J/m², against a bar of 0.45 and 1.44 for predicting no change", "least_change_taken_as_resolved": "1.45 J/m²"}, "contact potential": {"bar": "missed, with an error in a change of 0.41 eV, against a bar of 0.30 and 0.82 for predicting no change", "least_change_taken_as_resolved": "0.45 eV"}}}, "warnings": ["VN is taken to have no magnetic order, and so has no spin here, whether or not r²SCAN would give it a moment.", "Nothing tests how far the two crystals would react in time, or whether this interface could be grown. Other faces, endings or oxygen contents can give very different values."], "substrate": {"formula": "AuZn", "space_group": "Pm-3m", "lattice_lengths_A": [3.14, 3.14, 3.14], "face": "(100)", "cells_in_the_ending": 1, "outer_planes_before_relaxing": "Zn, Au at 1.6 Å", "on_the_relaxed_bare_face": "each element's outermost atom lies at a depth of 0.0 Å for Zn and 0.9 Å for Au", "bare_work_function_eV": 4.12}, "film": {"formula": "VN", "space_group": "Fm-3m", "lattice_lengths_A": [4.099, 4.099, 4.099], "face": "(100)", "cells_in_the_ending": 1, "outer_planes_before_relaxing": "VN, VN at 2.0 Å", "on_the_relaxed_bare_face": "each element's outermost atom lies at a depth of 0.0 Å for N and 0.3 Å for V", "note": "The lattice lengths are the unstrained crystal's, and the bare levels the strained film's.", "bare_work_function_eV": 3.79}, "fit": "5 cells of VN(100) on 4 of AuZn(100), with [031] along [010], in 39.4 Å² and 92 atoms; the film is strained by −3.1% and −3.1% in the plane and +2.1% along its normal", "values": {"work_of_separation_J_per_m2": 1.39, "shortest_distance_across_A": 2.15, "contact_potential_eV": -0.33}, "standard_errors": {}, "definitions": {"work_of_separation_J_per_m2": "The energy to part the interface into two relaxed slabs, with the film still strained.", "shortest_distance_across_A": "The shortest distance between an atom of the substrate and one of the film.", "contact_potential_eV": "The film's work function less the substrate's, on the bare faces that join."}, "search": ["the learned potential PET-MAD, with D3's dispersion, relaxed 32 placings of 2 pairs of endings, and has a work of separation of 1.68 J/m² for this one", "AuZn ends, before relaxing and in one cell of its face, in Zn, Au at 1.6 Å", "VN ends, before relaxing and in one cell of its face, in VN, VN at 2.0 Å"], "other_endings": ["in the same DFT with AuZn ending in Au, Zn at 1.6 Å, which ranks 0.16 J/m² behind: contact potential −1.21 eV and work of separation 1.27 J/m², with a bare work function of 5.00 eV for AuZn and N–Au nearest across (its joined cell's furthest atom, of V, moved 0.23 Å)"], "bonding": "shortest distance across 2.15 Å (N–Zn, the film's atom first); contacts within 1.17 times their covalent radii and 0.7 Å of both atoms' shortest: N–Zn 5.1 per nm² at 2.15 Å, V–Zn 10.1 per nm² at 2.70–2.78 Å", "structure": {"cell_A": [[6.28, 0.0, 0.0], [0.0, 6.28, 0.0], [0.0, 0.0, 38.4]], "symbols": "Au Zn Au Zn Au Zn Au Zn Au Zn Au Zn Au Zn Au Zn Au Zn Au Zn Au Zn Au Zn Au Zn Au Zn Au Zn Au Zn V N V N V N V N V N V N V N V N V N V N V N V N V N V N V N V N V N V N V N V N V N V N V N V N V N V N V N V N V N V N", "substrate_atoms": 32, "positions_from_the_learned_potential_A": [[6.28, 6.28, 7.35], [1.57, 1.57, 8.77], [0.0, 0.0, 10.42], [1.57, 1.57, 11.97], [6.27, 0.02, 13.54], [1.63, 1.69, 15.04], [0.06, 0.09, 16.49], [1.82, 1.41, 18.24], [6.28, 3.14, 7.35], [1.57, 4.71, 8.77], [0.0, 3.14, 10.42], [1.57, 4.71, 11.97], [6.27, 3.11, 13.47], [1.48, 4.6, 15.04], [0.1, 3.01, 16.94], [1.37, 4.91, 18.22], [3.14, 6.28, 7.35], [4.71, 1.57, 8.77], [3.14, 0.0, 10.42], [4.71, 1.57, 11.97], [3.15, 6.27, 13.53], [4.67, 1.69, 15.12], [3.08, 6.19, 16.46], [4.62, 1.42, 18.0], [3.14, 3.14, 7.35], [4.71, 4.71, 8.77], [3.14, 3.14, 10.42], [4.71, 4.71, 11.97], [3.16, 3.18, 13.49], [4.78, 4.59, 15.11], [3.05, 3.26, 16.86], [4.77, 4.84, 17.99], [4.84, 3.33, 30.77], [0.44, 2.7, 31.05], [5.46, 5.21, 28.96], [4.84, 3.32, 28.79], [4.84, 3.33, 26.74], [5.46, 5.21, 26.74], [5.28, 5.11, 24.8], [4.66, 3.25, 24.61], [4.66, 3.24, 22.43], [5.29, 5.12, 22.63], [5.32, 5.12, 20.61], [4.68, 3.27, 20.36], [6.09, 0.82, 30.77], [1.7, 0.19, 31.05], [0.44, 2.7, 28.96], [6.09, 0.81, 28.79], [6.09, 0.82, 26.74], [0.44, 2.7, 26.74], [0.25, 2.62, 24.79], [5.91, 0.74, 24.62], [5.94, 0.71, 22.44], [0.29, 2.62, 22.59], [0.23, 2.64, 20.59], [5.9, 0.74, 20.39], [2.32, 2.07, 30.77], [4.21, 1.45, 31.05], [2.95, 3.95, 28.96], [2.32, 2.07, 28.79], [2.32, 2.07, 26.74], [2.95, 3.96, 26.74], [2.74, 3.85, 24.8], [2.14, 1.99, 24.6], [2.2, 2.0, 22.41], [2.78, 3.9, 22.6], [2.83, 3.84, 20.6], [2.14, 1.98, 20.32], [3.58, 5.84, 30.77], [5.47, 5.21, 31.05], [4.21, 1.44, 28.96], [3.58, 5.84, 28.79], [3.58, 5.84, 26.74], [4.21, 1.45, 26.74], [3.99, 1.36, 24.8], [3.41, 5.76, 24.64], [3.42, 5.79, 22.45], [4.07, 1.36, 22.64], [4.05, 1.43, 20.61], [3.41, 5.77, 20.48], [1.07, 4.58, 30.77], [2.96, 3.96, 31.05], [1.69, 0.18, 28.96], [1.07, 4.58, 28.79], [1.07, 4.59, 26.74], [1.7, 0.19, 26.74], [1.49, 0.09, 24.8], [0.9, 4.5, 24.59], [0.89, 4.53, 22.41], [1.55, 0.12, 22.64], [1.48, 0.11, 20.63], [0.93, 4.51, 20.31]], "relaxed_positions_A": [[6.28, 6.28, 7.35], [1.57, 1.57, 8.77], [0.0, 0.0, 10.42], [1.57, 1.57, 11.97], [6.26, 0.02, 13.54], [1.65, 1.71, 15.05], [0.06, 0.11, 16.46], [1.85, 1.37, 18.27], [6.28, 3.14, 7.35], [1.57, 4.71, 8.77], [0.0, 3.14, 10.42], [1.57, 4.71, 11.97], [6.26, 3.1, 13.49], [1.47, 4.59, 15.05], [0.13, 2.99, 17.0], [1.34, 4.96, 18.26], [3.14, 6.28, 7.35], [4.71, 1.57, 8.77], [3.14, 0.0, 10.42], [4.71, 1.57, 11.97], [3.15, 6.27, 13.53], [4.65, 1.72, 15.15], [3.09, 6.2, 16.44], [4.62, 1.43, 18.01], [3.14, 3.14, 7.35], [4.71, 4.71, 8.77], [3.14, 3.14, 10.42], [4.71, 4.71, 11.97], [3.16, 3.19, 13.5], [4.79, 4.57, 15.15], [3.02, 3.3, 16.95], [4.8, 4.85, 18.0], [4.67, 3.23, 30.89], [0.28, 2.6, 31.17], [5.3, 5.11, 29.09], [4.67, 3.23, 28.92], [4.67, 3.23, 26.86], [5.3, 5.12, 26.86], [5.3, 5.11, 24.91], [4.67, 3.23, 24.68], [4.66, 3.21, 22.47], [5.26, 5.1, 22.67], [5.32, 5.09, 20.64], [4.67, 3.24, 20.36], [5.93, 0.72, 30.89], [1.53, 0.09, 31.17], [0.27, 2.6, 29.09], [5.93, 0.71, 28.92], [5.93, 0.72, 26.86], [0.27, 2.6, 26.86], [0.28, 2.61, 24.92], [5.92, 0.72, 24.7], [5.94, 0.69, 22.48], [0.28, 2.6, 22.6], [0.21, 2.63, 20.61], [5.91, 0.71, 20.43], [2.16, 1.97, 30.89], [4.05, 1.35, 31.17], [2.78, 3.85, 29.09], [2.16, 1.97, 28.92], [2.16, 1.98, 26.86], [2.79, 3.86, 26.86], [2.78, 3.84, 24.91], [2.15, 1.97, 24.67], [2.18, 1.95, 22.45], [2.77, 3.86, 22.62], [2.84, 3.81, 20.63], [2.11, 1.96, 20.32], [3.41, 5.74, 30.89], [5.3, 5.12, 31.17], [4.04, 1.34, 29.09], [3.41, 5.74, 28.92], [3.41, 5.74, 26.86], [4.04, 1.35, 26.86], [4.03, 1.35, 24.91], [3.41, 5.73, 24.71], [3.39, 5.76, 22.5], [4.07, 1.34, 22.67], [4.02, 1.39, 20.64], [3.42, 5.74, 20.48], [0.9, 4.49, 30.89], [2.79, 3.86, 31.17], [1.53, 0.09, 29.09], [0.9, 4.48, 28.92], [0.9, 4.49, 26.86], [1.53, 0.09, 26.86], [1.52, 0.09, 24.92], [0.9, 4.48, 24.67], [0.87, 4.52, 22.45], [1.53, 0.1, 22.68], [1.51, 0.07, 20.66], [0.94, 4.47, 20.31]], "largest_force_eV_per_A": 0.074}, "run_times": ["structure search with the learned potential PET-MAD and D3 (92 atoms): 193 s on 16 vCPUs (AMD EPYC).", "r²SCAN+rVV10 relaxation of a slab in our DFT code, 5 runs (32 to 92 atoms): 51 to 598 s each on 16 vCPUs (AMD EPYC, Intel Xeon).", "r²SCAN+rVV10 single point of a slab in our DFT code, 5 runs (32 to 92 atoms): 36 to 220 s each on 16 vCPUs (AMD EPYC)."]}